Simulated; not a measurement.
{"material": "amorphous Zr₃₇La₃₄Al₂₉ oxide", "family": "amorphous high-κ oxides", "design": {"base": "Al", "second": "Zr", "second_percent": 37, "third": "La", "third_percent": 34, "fourth": null, "fourth_percent": 0, "nitrogen": 0}, "nominal_atomic_percent": {"Al": 10.8, "La": 12.66, "O": 62.76, "Zr": 13.78}, "method": "One cell of this glass, which learned potentials quenched from the melt and DFT then relaxed. One cell's values scatter about the glass's. Springs kept the hot anions from pairing. So fast a quench leaves more disorder than a real glass has, and the composition may really crystallise or unmix. VASP then calculated the cells in r²SCAN+rVV10 at one k-point, without spin. A cell counts as relaxed if no force is over 0.15 eV/Å. A learned potential proposes how the ions follow a strain or a field, and directions in which it slides are pinned. That can leave one cell's modulus a fifth too high. The moduli are Voigt's averages, an upper bound. Neighbours are counted within 1.32 times the cation's usual distance to its three nearest anions, and their means are over the cations. The mean bond length averages each kind of bond's median. The formation energy is from the elements' crystals and molecules, whose runs had their own cutoff and k-meshes, with no correction. The electrons' responses are plain r²SCAN's. The spectrum is of independent electrons on a finer mesh, with the empty bands raised by HSE06's shift. Tauc's line is fitted where α is 30,000 to 200,000 per cm, and no gap is given where it ends well below the cells' lowest transitions. The index is at 633 nm, from ε∞ in a finite field, with that spectrum's dispersion.", "check_against_measurements": {"summary": "Against measurements on dense films and bulk glasses of oxides and oxynitrides, this method's mean error, and its root-mean-square error in a change, were: density 1% low and 5% (45 cases); Young's modulus 18% low and 21% (29 cases); index 1% high and 3% (34 cases); dielectric constant κ 3% low and 37% (76 cases); Tauc gap 13% low and 23% (31 cases, and 1 with no value). Over amorphous materials of all sorts, they were 1% high and 2% for 50 bond lengths, and 1% high and 13% for 53 coordination numbers. No formation energy or thermal conductivity was compared.", "properties": {"density": {"bar": "met", "least_change_taken_as_resolved": "12%"}, "Young's modulus": {"bar": "missed, with an error in a change of 21% (23% among films), against a bar of 11% and 64% for predicting no change", "least_change_taken_as_resolved": "26%"}, "refractive index": {"bar": "missed, with an error in a change of 4.1% among films, against a bar of 3.5% and 19% for predicting no change", "least_change_taken_as_resolved": "7%"}, "dielectric constant κ": {"bar": "missed, with an error in a change of 37% (45% among films), against a bar of 15% and 90% for predicting no change", "least_change_taken_as_resolved": "57%"}, "Tauc gap": {"bar": "missed, with an error in a change of 23%, against a bar of 9% and 39% for predicting no change", "least_change_taken_as_resolved": "26%"}, "mean bond length": {"bar": "missed, with an error in a change of 2.7% among films, against a bar of 2% and 22% for predicting no change", "least_change_taken_as_resolved": "4%"}, "mean coordination number": {"bar": "missed, with an error in a change of 13% (15% among films), against a bar of 10% and 69% for predicting no change", "least_change_taken_as_resolved": "17%"}}}, "known_limit": "In the comparison with measurements, five of nine films with much La or Zr had a calculated κ of 1.6 to 1.8 times the measured one, though two of LaLuO₃ had a third too little. So a rise in κ that comes from adding either may not be real.", "atoms_in_the_cell": {"Al": 11, "La": 13, "O": 64, "Zr": 14}, "density_g_per_cm3": 5.163, "youngs_modulus_gpa": 104.719, "mean_coordination": 6.0, "mean_bond_length_angstrom": 2.2, "formation_energy_ev_per_atom": -3.587, "static_dielectric_constant": 20.503, "refractive_index": 1.995, "tauc_gap_ev": 5.363, "bulk_modulus_gpa": 97.51, "shear_modulus_gpa": 39.636, "electronic_dielectric_constant": 3.866, "hse06_gap_between_levels_at_gamma_ev": 5.012, "failures": [], "structure_from_the_learned_potential": {"cubic_cell_side_angstrom": 11.227, "positions_angstrom": {"Al": [[6.245, 8.417, 4.038], [8.356, 3.121, 4.378], [8.716, 7.711, 9.261], [10.074, 10.977, 6.82], [5.822, 8.556, 7.378], [5.97, 3.445, 2.659], [8.125, 1.434, 1.926], [7.727, 9.253, 2.068], [1.616, 0.191, 4.515], [7.44, 0.121, 4.824], [1.617, 10.281, 1.092]], "La": [[9.54, 6.616, 3.459], [7.234, 2.038, 7.61], [9.857, 1.046, 10.616], [0.076, 2.757, 6.929], [10.177, 10.752, 3.035], [6.717, 9.934, 10.334], [3.576, 11.172, 9.18], [5.436, 5.332, 5.413], [0.005, 3.456, 2.237], [3.157, 7.937, 3.52], [8.276, 4.981, 0.307], [0.404, 5.197, 10.104], [4.719, 11.021, 2.007]], "O": [[3.898, 3.345, 5.646], [4.778, 9.936, 7.409], [1.647, 4.5, 3.829], [7.373, 10.043, 3.674], [6.8, 3.86, 9.787], [2.165, 2.317, 2.021], [10.679, 4.963, 5.732], [10.054, 4.197, 8.434], [3.383, 0.766, 4.073], [9.181, 4.154, 3.262], [8.159, 2.531, 0.458], [4.716, 6.125, 10.621], [10.184, 1.026, 7.988], [5.086, 1.952, 8.533], [7.524, 0.984, 9.614], [2.23, 2.246, 9.061], [6.174, 9.263, 1.225], [9.255, 6.99, 7.738], [4.83, 9.636, 4.055], [6.281, 1.825, 1.972], [4.259, 4.694, 8.2], [5.233, 0.396, 10.931], [7.455, 6.643, 9.956], [6.996, 4.787, 7.311], [1.137, 1.955, 4.734], [1.806, 4.568, 7.303], [3.268, 6.283, 5.695], [6.693, 3.654, 4.224], [2.372, 0.301, 0.046], [9.93, 8.63, 4.808], [3.138, 0.878, 6.895], [9.521, 8.641, 1.841], [7.374, 8.686, 8.224], [4.298, 2.976, 0.004], [0.202, 2.768, 11.016], [8.457, 10.831, 6.157], [8.181, 10.958, 1.304], [0.02, 10.985, 5.447], [9.96, 1.531, 1.955], [6.591, 8.498, 5.793], [0.864, 7.33, 4.315], [1.278, 7.308, 6.977], [1.317, 8.632, 0.13], [1.233, 10.669, 2.887], [2.207, 4.492, 0.236], [10.375, 9.317, 7.29], [4.308, 3.955, 2.881], [3.186, 9.378, 1.518], [9.066, 9.324, 10.112], [5.022, 7.054, 7.751], [7.524, 7.679, 2.976], [2.303, 9.834, 5.318], [4.352, 9.082, 10.021], [3.329, 6.665, 1.57], [11.067, 10.603, 0.615], [10.084, 6.983, 10.256], [8.862, 3.045, 6.06], [2.255, 6.789, 9.597], [8.239, 1.386, 3.829], [5.178, 7.002, 3.941], [6.041, 0.75, 5.649], [6.255, 4.518, 1.3], [8.324, 6.482, 5.438], [10.442, 5.342, 1.095]], "Zr": [[10.511, 8.653, 0.114], [3.278, 7.832, 11.101], [2.243, 2.399, 11.196], [6.194, 2.21, 10.863], [3.526, 2.873, 7.606], [2.997, 6.325, 7.799], [5.971, 5.551, 9.065], [1.312, 5.649, 5.413], [4.284, 10.946, 5.682], [4.104, 4.904, 0.918], [9.003, 5.138, 6.934], [0.57, 8.794, 5.834], [8.603, 8.369, 6.333], [2.868, 2.83, 3.914]]}}, "structure_relaxed_by_dft": {"cubic_cell_side_angstrom": 11.23, "positions_angstrom": {"Al": [[6.251, 8.429, 4.037], [8.357, 3.117, 4.384], [8.712, 7.715, 9.258], [10.08, 10.971, 6.826], [5.828, 8.568, 7.38], [5.972, 3.438, 2.666], [8.145, 1.441, 1.937], [7.738, 9.26, 2.065], [1.618, 0.186, 4.518], [7.448, 0.117, 4.831], [1.615, 10.267, 1.089]], "La": [[9.547, 6.614, 3.445], [7.233, 2.064, 7.638], [9.859, 1.021, 10.629], [0.064, 2.745, 6.918], [10.183, 10.75, 3.033], [6.73, 9.949, 10.335], [3.577, 11.194, 9.175], [5.454, 5.344, 5.426], [11.224, 3.499, 2.212], [3.159, 7.936, 3.523], [8.294, 4.986, 0.308], [0.413, 5.211, 10.054], [4.711, 11.024, 1.984]], "O": [[3.885, 3.36, 5.647], [4.776, 9.943, 7.406], [1.628, 4.49, 3.834], [7.383, 10.044, 3.676], [6.808, 3.848, 9.777], [2.151, 2.337, 2.014], [10.68, 4.974, 5.726], [10.062, 4.217, 8.431], [3.374, 0.768, 4.064], [9.168, 4.148, 3.251], [8.186, 2.541, 0.475], [4.708, 6.109, 10.623], [10.201, 1.012, 8.008], [5.076, 1.96, 8.54], [7.529, 0.996, 9.636], [2.205, 2.232, 9.057], [6.188, 9.267, 1.214], [9.241, 7.003, 7.73], [4.835, 9.644, 4.056], [6.294, 1.822, 1.979], [4.274, 4.702, 8.183], [5.238, 0.404, 10.938], [7.454, 6.645, 9.966], [6.998, 4.758, 7.314], [1.139, 1.954, 4.752], [1.796, 4.576, 7.338], [3.27, 6.283, 5.694], [6.695, 3.659, 4.228], [2.37, 0.297, 0.052], [9.939, 8.624, 4.81], [3.126, 0.889, 6.89], [9.516, 8.653, 1.851], [7.376, 8.7, 8.235], [4.275, 2.957, 0.008], [0.178, 2.797, 11.017], [8.473, 10.812, 6.152], [8.195, 10.972, 1.311], [0.017, 10.988, 5.446], [9.985, 1.535, 1.978], [6.593, 8.505, 5.796], [0.871, 7.323, 4.321], [1.292, 7.315, 6.979], [1.321, 8.607, 0.16], [1.24, 10.643, 2.889], [2.194, 4.495, 0.224], [10.398, 9.314, 7.297], [4.311, 3.946, 2.876], [3.194, 9.371, 1.516], [9.073, 9.305, 10.133], [5.048, 7.05, 7.746], [7.524, 7.684, 2.973], [2.31, 9.846, 5.333], [4.347, 9.093, 10.015], [3.324, 6.653, 1.578], [11.074, 10.579, 0.6], [10.085, 6.968, 10.222], [8.871, 3.049, 6.064], [2.254, 6.798, 9.591], [8.247, 1.385, 3.838], [5.184, 7.01, 3.947], [6.053, 0.753, 5.656], [6.25, 4.471, 1.27], [8.305, 6.471, 5.435], [10.42, 5.454, 1.153]], "Zr": [[10.522, 8.608, 0.127], [3.288, 7.83, 11.106], [2.221, 2.395, 11.189], [6.196, 2.23, 10.888], [3.506, 2.887, 7.611], [3.016, 6.341, 7.795], [5.974, 5.546, 9.07], [1.314, 5.647, 5.42], [4.289, 10.957, 5.681], [4.088, 4.896, 0.925], [8.999, 5.148, 6.923], [0.575, 8.794, 5.835], [8.604, 8.374, 6.321], [2.861, 2.831, 3.913]]}}, "run_times": ["melt and quench on the learned potential PET-MAD-S 1.6 (with VASP's single points, to correct its pressure), 6 runs (102 atoms): 6,292 to 11,550 s each on 4 vCPUs (AMD EPYC).", "r²SCAN+rVV10 relaxation in VASP, 6 runs (102 atoms): 266 to 843 s each on 16 vCPUs (AMD EPYC, Intel Xeon).", "r²SCAN response to a field in VASP, 4 runs (102 atoms): 1,581 to 3,313 s each on 16 vCPUs (AMD EPYC, Intel Xeon).", "r²SCAN+rVV10 force constants in VASP, 4 runs (102 atoms): 683 to 1,119 s each on 16 vCPUs (AMD EPYC, Intel Xeon).", "r²SCAN+rVV10 elastic constants in VASP, 6 runs (102 atoms): 831 to 1,557 s each on 16 vCPUs (AMD EPYC, Intel Xeon).", "HSE06 levels in VASP, 4 runs (102 atoms): 249 to 559 s each on 16 vCPUs (AMD EPYC, Intel Xeon).", "r²SCAN optical spectrum in VASP, 4 runs (102 atoms): 786 to 1,486 s each on 16 vCPUs (AMD EPYC, Intel Xeon)."]}